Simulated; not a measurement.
{"formula": "Na3Ga2RhO6", "space_group": "C2/m", "property": "effective masses", "method": {"name": "r²SCAN without spin–orbit coupling or phonons, as the bare bands' conductivity masses, averaged over each edge's carriers at 300 K", "program": "The DFT code and BoltzTraP2 26.3.1"}, "notes": ["A carrier's mass is the harmonic mean over directions.", "The distance to the next band is the least at one k-point, among the states within 0.1 eV of the edge.", "Coordinates of k are in the reciprocal axes of the conventional cell.", "The remaining notes are on the crystal's structure and ground state.", "In our tests on compounds of Rh, Ir, Pd, Pt or Au with oxygen or a halogen, the gap in r²SCAN was typically 30 to 50% narrower than HSE06's, which may itself be too wide."], "caution": "Some of these results are doubtful; see the notes after them.", "structure": {"cell": {"a": 5.229, "b": 9.055, "c": 5.543, "beta": 108.31}, "sites": [["Na", "2a", 0, 0, 0], ["Na", "4g", 0, 0.3366, 0], ["Ga", "4h", 0, 0.1669, 0.5], ["Rh", "2d", 0, 0.5, 0.5], ["O", "4i", 0.2254, 0, 0.6992], ["O", "8j", 0.237, 0.3296, 0.6998]], "relaxed_in": "r²SCAN", "starting_structure": "a calculated one from the Alexandria database"}, "values": {"electron_mass_mₑ": 3.4, "electron_masses_by_direction_mₑ": {"at 4° from the normal to the bc plane": 2.5, "along b": 3.9, "at 4° from c": 4.7}, "electron_density_of_states_mass_mₑ": 7.3, "effective_density_of_conduction_states_at_300_K_per_cm3": 4.9e+20, "conduction_bottom_at": "near k = (0.4, 0.02, −0.39)", "distance_to_the_next_conduction_band_eV": 0.13, "hole_mass_mₑ": 6.3, "hole_masses_by_direction_mₑ": {"along b": 4.9, "at 4° from the normal to the bc plane": 5.1, "at 4° from c": 13}, "hole_density_of_states_mass_mₑ": 13, "effective_density_of_valence_states_at_300_K_per_cm3": 1.2e+21, "valence_top_at": "zone-boundary point k = (0, 1, 0.5)", "distance_to_the_next_valence_band_eV": 0.01}, "ground_state": {"method": "r²SCAN", "program": "dft", "energy_above_hull_meV_per_atom": 0, "magnetic_order": "none"}, "notes_on_the_results": {"notes": ["HSE06 puts the conduction bottom at Γ, so the electrons' masses may differ from these."], "on_the_method": {"known_error": "We have no test on bands as narrow as its electrons' and holes', whose masses depend strongly on the functional, and whose real carriers often hop as small polarons."}}, "run_times": {"this_property": ["r²SCAN single point with band energies, 3 runs (12 atoms, 84 k-points): from 11 s (bands at 1 k-point) to 21 s (bands at 118 k-points) on 4 vCPUs (Intel Xeon), summing to 53 s.", "r²SCAN single point with band energies, 3 runs (12 atoms, 84 k-points): from 11 s to 12 s (both of those: bands at 320 k-points) on 16 vCPUs (Intel Xeon), summing to 35 s.", "BoltzTraP2, band interpolation and Boltzmann transport (12 atoms, 6 bands, 500 irreducible k-points): 13 s on 4 vCPUs (AMD EPYC).", "Together these used 14 vCPU-minutes."]}}